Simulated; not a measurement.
{"formula": "YSbTe", "space_group": "I4/mmm", "property": "optical response and colour of a metal", "method": {"name": "r²SCAN+rVV10", "program": "dft", "known_error": "In our tests on 21 metals, its reflectance near 633 nm missed the measured one by 4 percentage points in the median, but by 19 to 28 in copper, TiN and AuAl₂, and in an earlier test by 38 in VN."}, "notes": ["The spectrum is that of independent particles, without local fields or spin–orbit coupling. The free electrons' damping isn't calculated, but taken as 0.1 eV. The transitions between bands are smeared by 0.1 eV, and their lifetimes, which would smooth peaks and dips, are left out.", "A reflectance is a flat surface's at normal incidence, and the colour is that of its mirror reflection in daylight. They and ε are means over polarisations. The film is free-standing and has that mean ε, and the sunlight is AM1.5G. The sphere is far smaller than the wavelength, and a value for a range is a mean over photon energy. The dip is the lowest clear local minimum from 390 to 750 nm, and its place is only rough.", "The lowest plasmon is taken as the first energy at which ε₁ rises through zero with an ε₂ under 2, or under 5 if that zero is sharp. The strongest peak of energy loss can lie far higher. Over 8 eV ε₁ often grazes zero, so the plasmon can be many eV wide, and another zero could have counted. Its energy hasn't been tested against measurement."], "caution": "The crystal's structure or ground state is in some doubt; see the notes after the results.", "values": {"unscreened_plasma_energy_of_free_electrons_eV": 4.09, "least_unscreened_plasma_energy_over_polarisations_eV": 0.82, "polarisation_of_plasmon_and_onset": "across c", "lowest_plasmon_eV": 16.0, "interband_onset_eV": null, "reflectance_percent": {"450 nm": 39, "550 nm": 34, "633 nm": 33, "650 nm": 35}, "permittivity_at_633_nm": {"ε1": 4.8, "ε2": 6.2}, "dip_in_reflectance": {"wavelength_nm": 590, "reflectance_percent": 32}, "interband_ε2": {"0.5 eV": 11, "0.75 eV": 6.4, "1 eV": 15, "1.25 eV": 9.0, "1.5 eV": 7.9, "2 eV": 6.1, "3 eV": 12, "5 eV": 11}, "colour_CIELAB": {"L*": 65, "a*": -1, "b*": -6, "C*": 6}, "sunlight_absorbed_by_an_opaque_piece_percent": 51, "daylight_through_a_10_nm_film_percent": 47, "width_of_hyperbolic_range_eV": 0.65, "absorption_of_a_small_sphere_in_water_um2_per_um3": {"400 to 700 nm": 14, "700 to 1350 nm": 7.8}, "mean_interband_ε2_from_800_to_2500_nm": 9.3}, "structure": {"cell": {"a": 4.248, "c": 18.658}, "sites": [["Y", "4e", 0, 0, 0.1393], ["Sb", "4c", 0, 0.5, 0], ["Te", "4e", 0, 0, 0.3113]], "relaxed_in": "r²SCAN+rVV10", "starting_structure": "a calculated one from the Alexandria database"}, "ground_state": {"method": "r²SCAN+rVV10", "program": "dft", "energy_above_hull_meV_per_atom": 24, "magnetic_order": "none"}, "notes_on_the_results": {"notes": ["The free electrons' plasma energy is 4.09 eV (5.0 across c and 0.8 along c). The plasmon is given for light polarised across c, where the crystal conducts best. That polarisation's ε₁ first rises through zero at 1.91 eV, but with an ε₂ of 6.6 that is too damped to count as a plasmon. The lowest zero that is sharp, or has little loss, is the plasmon at 16.00 eV.", "Up to 8 eV, the mean ε₂ of the transitions between bands has local peaks of 15 at 1.0 eV and 15 at 3.9 eV. For light polarised across c, the ε₂ of the transitions between bands is already over 1 at 0.3 eV, the lowest energy that is looked at, so no onset is given. A clear window, in which it stays under 1 just above the plasmon, is looked for only where the plasmon lies under 5 eV.", "Between 0.5 and 5 eV, a small sphere of it in water absorbs with its most prominent peak at 1.79 eV, where its cross-section for each volume is 20 μm² per μm³ and ε is −2.4 + 6.6i for the polarisation that absorbs most. By 5 eV that cross-section has risen further, to 47. The sphere's plasmon needs ε₁ near −3.5 and a small ε₂.", "From 0.3 eV, the lowest energy that is looked at, to 0.95 eV the crystal is hyperbolic: ε₁ is negative for one polarisation and positive for another, and in both larger in size than ε₂. The loss matters least at 0.75 eV, where ε is −49 + 14i across c and 13 + 3.7i along c. Its upper end is set by the negative ε₁, and just beyond it ε is −20 + 21i across c. The next widest such range is from 1.02 to 1.31 eV.", "The remaining notes are on the crystal's structure and ground state.", "The crystal lies 24 meV per atom above another structure of this formula, one built by analogy with a form of LaSbTe, in space group Pnma."]}, "run_times": {"this_property": ["r²SCAN+rVV10 single point with independent-particle optics (6 atoms, 400 k-points, 200-point k-mesh for the optics, 100 bands, k·p interpolation between the k-points): 55 s on 4 vCPUs (Intel Xeon)."]}}